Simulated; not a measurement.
{"formula": "K2Ca3Cl8", "space_group": "C2/m", "property": "effective masses", "method": {"name": "r²SCAN+rVV10 without spin–orbit coupling or phonons, as the bare bands' conductivity masses, averaged over each edge's carriers at 300 K", "program": "The DFT code and BoltzTraP2 26.3.1", "known_error": "We have no test on bands as narrow as its holes', whose masses depend strongly on the functional, and whose real carriers often hop as small polarons, while in our tests the electrons' masses of 12 semiconductors were 8% off HSE06's."}, "notes": ["A carrier's mass is the harmonic mean over directions.", "The distance to the next band is the least at one k-point, among the states within 0.1 eV of the edge.", "Coordinates of k are in the reciprocal axes of the conventional cell.", "The remaining notes are on the crystal's structure and ground state.", "The gap of a halide in r²SCAN+rVV10 is typically 25 to 35% too narrow, by our tests."], "structure": {"cell": {"a": 14.917, "b": 8.176, "c": 6.962, "beta": 109.35}, "sites": [["K", "4i", 0.2697, 0, 0.8393], ["Ca", "2a", 0, 0, 0], ["Ca", "4h", 0, 0.2599, 0.5], ["Cl", "4i", 0.1029, 0, 0.4098], ["Cl", "4i", 0.3863, 0, 0.5493], ["Cl", "8j", 0.1084, 0.2273, 0.898]], "relaxed_in": "r²SCAN+rVV10", "starting_structure": "a calculated one from the Open Quantum Materials Database"}, "values": {"electron_mass_mₑ": 0.56, "electron_masses_by_direction_mₑ": {"along b": 0.46, "at 10° from c": 0.6, "at 10° from the normal to the bc plane": 0.66}, "electron_density_of_states_mass_mₑ": 0.54, "effective_density_of_conduction_states_at_300_K_per_cm3": 1e+19, "conduction_bottom_at": "Γ", "distance_to_the_next_conduction_band_eV": 0.38, "hole_mass_mₑ": 8.6, "hole_masses_by_direction_mₑ": {"along b": 4.0, "at 2° from c": 14, "at 2° from the normal to the bc plane": 41}, "hole_density_of_states_mass_mₑ": 10, "effective_density_of_valence_states_at_300_K_per_cm3": 8e+20, "valence_top_at": "zone-boundary point k = (0.5, 0.5, −0.5)", "distance_to_the_next_valence_band_eV": 0.0}, "ground_state": {"method": "r²SCAN+rVV10", "program": "dft", "energy_above_hull_meV_per_atom": 31, "magnetic_order": "none"}, "run_times": {"this_property": ["r²SCAN+rVV10 single point with band energies, 5 runs (13 atoms, 30 k-points): from 10 s (bands at 42 k-points) to 36 s (bands at 217 k-points) on 16 vCPUs, summing to 91 s.", "BoltzTraP2, band interpolation and Boltzmann transport (13 atoms, 9 bands, 509 irreducible k-points): 6 s on 4 vCPUs (AMD EPYC).", "Together these used 25 vCPU-minutes."]}}